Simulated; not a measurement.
{"film": "amorphous Ga–Zn oxide (Ga:Zn = 1:2)", "defect": "an oxygen vacancy", "series": "Oxygen vacancies in amorphous Ga–Zn oxide (Ga:Zn = 1:2), from site to site", "method": "Plane-wave PAW DFT in our DFT code, at the one k-point (¼, ¼, ¼) and at the film's own fixed lattice. r²SCAN found the structures, with the middle of a smooth cutoff at 330 eV in the searches and then at 540 eV. HSE06, DD-PBE0 and HISS are single points at those structures, at 510 eV. DD-PBE0 has 1/ε∞ = 0.302 of exact exchange, by the film's calculated ε∞, and HISS is a double range-separated hybrid. An even number of electrons was relaxed without spin, and then tested for a lower magnetic state in r²SCAN, but in the hybrids only at saddles with a narrow gap. \"HSE06, relaxed\" is no single point, but has each structure converged again in HSE06. At each charge DFT relaxed starting structures about the site, and for a full shell that stayed there a learned potential proposed more. The lowest form at the site was taken, which needn't be the lowest in the cell. Where hops were searched, it then settled, step by step, into any lower minimum that it reaches with its electrons kept, either over less than 0.2 eV or, if that minimum is no hop away, by a way no higher than its lowest hop. Values are for the settled form unless they say otherwise. A vacancy lies at that O site of the perfect film which is left over when all O are matched to those by the least movement, so it can move while trapped electrons stay on some of the same metals. An ionised one often settles at another site, and its main level then includes that move. Annealing, which wasn't done, would let an ionised one find lower sites and the glass close up further about it, and so raise its levels. A formation energy has the Fermi level at the conduction edge, counts O from ½O₂ and H from ½H₂ at rest, and has Kumagai and Oba's correction for a charge's images. A level (q/q′) is the Fermi level at which those charges tie. Levels are counted from the same method's conduction edge in the perfect cell, with its atoms at rest, so a negative one is in the gap and a positive one in the band. That edge is at Γ, from a 2×2×2 mesh. Electrons that spread over more than a quarter of the atoms are the band's, and give no value. Atoms' shares and charges, lengths and harmonic wavenumbers are r²SCAN's. A free energy adds the ideal gas and three modes for each atom that comes or goes, and no other change in the film's vibrations or edges. To see whether the glass itself had relaxed, each full shell's form was undone, with any missing O put back in the best of up to 25 holes. A form one hop away wasn't, and may include such a gain. It's the end of one of the lowest few hops, and others may end lower. In, Ga and Zn count as bonded to O within 2.65, 2.35 and 2.5 Å, and to H within 2.45, 2.2 and 2.25. A bond to O is broken or made if it passes that by 0.15 Å on both sides. Coordinates are in Å from the O, the vacant site, the H or the middle of two H.", "film's_making": "The film is modelled by 7 cubic, periodic and stoichiometric cells of 156 atoms, with no surface and no hydrogen of their own. A learned potential cooled each from a melt, at 30 K/ps from 1,900 to 700 K, at no pressure. Most compositions were cooled more slowly, but those like this one then tend to crystallise. 1 more of this film's cells was dropped for beginning to crystallise. r²SCAN relaxed the cells to zero pressure, though a cube keeps a shear stress of about 1 GPa, and aged them: it put a vacancy (neutral, and +2) or a proton at each O, or a hydride beside each metal atom, relaxed, undid that and relaxed again, and kept any form that was over 0.04 eV lower with no O–O or metal–metal bond. A wider search can still find lower ones. A sputtered or ALD film isn't made so, and its structure may differ.", "known_errors": "At 34 sites r²SCAN's search was repeated with twice the effort and another seed. Of their 60 forms, 49 kept their energy within 0.05 eV. Seven came out lower, by up to 0.4 eV (about 30% of r²SCAN's gap), and four higher, by up to 0.75. Forms in five compositions were relaxed again in cells eight times as large, in r²SCAN at the lower cutoff and with no new search. Some bare vacancies then gave their electrons to the band, and fell by 0.4 to 1.5 eV (30% of r²SCAN's gap or more), so the small cell can hold forms that a film wouldn't. They were all three neutral ones whose filled level lay within 0.3 eV of the conduction edge, three of 13 from there to 0.7, and seven of nine at +1 within 0.6, but none of 13 deeper forms. With electrons kept at the defect, 39 levels moved by 0.05 eV (root mean square; 4% of that gap), and 81 formation energies by 0.06, but 20 others, in which more than five atoms move over 0.5 Å, by 0.18 (15%). At the same structures, 16 r²SCAN levels differed in VASP by 0.04 eV, and 40 formation energies by 0.07 (root mean squares; 3 and 5% of the gap). From each method's conduction edge, 29 levels lay on average 0.57 eV higher in r²SCAN than in the RPA with G₀W₀'s edge, and 0.40 higher in HSE06 (19 and 14% of G₀W₀'s gap). DD-PBE0's and HISS's differed from the RPA's by 2 and 5% of it (root mean squares), though their gaps are 17% wider. Where the ionised vacancy barely stays at its site, how far it settles depends on the search. ", "lab_check": "We found no measured thermodynamic level or formation energy of this defect in an amorphous film, so those and their trends with composition are unchecked. In crystalline ZnO, each method makes the vacancy deep, with no stable +1 charge, as is observed. Its filled level's depth there was 32% (1.0 eV) less than its absorption peak's energy in HSE06, which misses our bar of 0.8 eV, and 9 to 11% less in DD-PBE0 and HISS. With no bar set, 53 neutral vacancies' filled levels in amorphous InGaZnO₄ were compared with the mean optical depths of states in two sorts of transistor, which were put down to vacancies only by comparison with DFT. On average HSE06's were 17 and 31% too shallow, DD-PBE0's 36 and 13% too deep, and HISS's within 15%. HSE06's gap of amorphous InGaZnO₄ is 21% under measured ones, and DD-PBE0's and HISS's are 8 to 9% over.", "cell": {"atoms": "Ga24 Zn48 O84", "side_Å": 12.61, "film's_density_g/cm³": 5.14}, "site": "cell 3, site 128 (GaZn3), an O that was chosen at random, apart from its cell's others", "that_O_in_the_perfect_film": {"its_metals_(and_how_many_O_each_has)": "Ga at 1.82 Å (4 O), Zn at 1.99 Å (4 O), Zn at 2.08 Å (5 O), Zn at 2.11 Å (5 O)", "Bader_charge_e": -1.31, "electron's_potential_energy_over_the_mean_at_O_eV": 0.45, "atoms_within_3.5_Å_xyz": "O 0.00 0.00 0.00; Ga 0.55 1.06 1.37; Zn 1.09 -1.47 -0.78; Zn -2.01 -0.44 -0.27; Zn -0.13 0.97 -1.87; O -1.98 1.32 -1.23; O 0.02 -1.02 -2.48; O -1.53 -2.31 -0.11; O -0.27 0.46 2.90; O 2.33 1.20 1.36; O -0.20 2.76 1.06; O 2.84 -0.65 -0.98; Zn 2.87 1.25 -0.53; O 1.41 2.40 -1.54; Zn -0.34 -3.12 1.11; Zn -1.84 2.81 -0.04; Zn -1.89 -0.58 2.85; O 1.31 -3.24 0.01"}, "cell's_gap_eV": {"r²SCAN": 1.33, "HSE06": 2.56, "DD-PBE0": 3.78, "HISS": 3.45, "HSE06, relaxed": 2.59}, "calculated_static_permittivity_in_the_correction": 10.6, "charges": [{"charge": "+2", "starting_structures": "27, of which 3 went to another place or bonding", "film's_change": {"furthest_move": "O by 1.39 Å", "move_over_0.5_Å": "2 O and 1 Zn", "bonds_broken": "2 Zn–O", "bonds_made": "1 Ga–O and 3 Zn–O"}, "atoms_within_3.5_Å_xyz": "O -0.99 0.97 -0.34; Ga 0.15 1.28 1.19; Zn -2.16 -0.57 -0.11; Zn 0.08 0.98 -2.03; Zn 1.04 -1.77 -0.93; O -1.05 -2.14 -0.22; O 1.93 1.20 1.14; O 0.06 -0.94 -2.47; O -0.39 0.42 2.70; O 2.68 -0.75 -0.97; Zn 2.81 1.18 -0.60; O -0.33 3.06 1.04; O 1.42 2.43 -1.62; Zn -1.90 2.88 -0.23", "formation_energy_eV": {"r²SCAN": 3.43, "HSE06": 3.81, "DD-PBE0": 4.9, "HISS": 4.81, "HSE06, relaxed": 3.85}, "of_which_the_images'_correction_in_r²SCAN_eV": 0.57, "a_lower_form_one_hop_away": {"hop": "the vacancy moves", "barrier_in_r²SCAN_eV": 0.94, "formation_energy_eV": {"r²SCAN": 3.28, "HSE06": 3.53, "DD-PBE0": 4.6, "HISS": 4.45, "HSE06, relaxed": 3.56}}}, {"charge": "+1", "starting_structures": "4, of which 1 gave electrons to the conduction band", "trapped_electrons": {"of_the_highest_filled_level": "Ga with 3 O has 29% (and gains 0.54 e), Zn with 4 O has 7% (and gains 0.08 e)", "closest_of_those_metals": "Ga–Zn at 3.22 Å, against 3.36 in the perfect film"}, "film's_change": {"furthest_move": "O by 0.50 Å", "bonds_broken": "1 Zn–O", "bonds_made": "2 Zn–O"}, "trapped_electrons'_Kohn–Sham_level_eV": {"r²SCAN": -0.83, "HSE06": -1.51, "DD-PBE0": -2.59, "HISS": -2.09, "HSE06, relaxed": -1.48}, "formation_energy_eV": {"r²SCAN": 4.09, "HSE06": 4.22, "DD-PBE0": 4.82, "HISS": 4.96, "HSE06, relaxed": 4.23}, "of_which_the_images'_correction_in_r²SCAN_eV": 0.16}, {"charge": "0", "starting_structures": "39, of which 9 gave electrons to the conduction band", "trapped_electrons": {"of_the_highest_filled_level": "Ga with 3 O has 21% (and gains 0.80 e), Zn with 3 O has 14% (and gains 0.32 e)", "closest_of_those_metals": "Ga–Zn at 2.55 Å, against 3.36 in the perfect film"}, "film's_change": {"furthest_move": "Zn by 0.58 Å", "move_over_0.5_Å": "1 Zn", "bonds_broken": "1 Zn–O", "bonds_made": "1 Zn–O"}, "atoms_within_3.5_Å_xyz": "Ga 0.51 0.73 1.08; Zn 1.03 -1.15 -0.57; Zn -2.14 -0.47 -0.29; Zn -0.12 1.04 -2.01; O 0.04 -0.93 -2.37; O -1.90 1.23 -1.20; O -1.44 -2.22 -0.13; O -0.22 2.55 0.98; O -0.24 0.40 2.78; O 2.27 1.19 1.27; O 2.84 -0.58 -1.08; O 1.40 2.38 -1.61; Zn 2.90 1.30 -0.58; Zn -0.27 -3.11 1.09; O 1.39 -3.03 -0.03; Zn -1.86 2.81 -0.09; Zn -1.88 -0.59 2.81", "trapped_electrons'_Kohn–Sham_level_eV": {"r²SCAN": -0.68, "HSE06": -1.39, "DD-PBE0": -2.44, "HISS": -1.9, "HSE06, relaxed": -1.39}, "formation_energy_eV": {"r²SCAN": 3.72, "HSE06": 3.55, "DD-PBE0": 3.66, "HISS": 3.97, "HSE06, relaxed": 3.55}, "a_lower_form_one_hop_away": {"hop": "the vacancy moves", "barrier_in_r²SCAN_eV": 0.96, "formation_energy_eV": {"r²SCAN": 3.28, "HSE06": 3.14, "DD-PBE0": 3.23, "HISS": 3.51, "HSE06, relaxed": 3.13}}}], "level_(+2/0)_from_the_conduction_edge_eV": {"r²SCAN": 0.15, "HSE06": -0.13, "DD-PBE0": -0.62, "HISS": -0.42, "HSE06, relaxed": -0.15}, "that_level_with_the_lower_forms_one_hop_away_eV": {"r²SCAN": 0.0, "HSE06": -0.2, "DD-PBE0": -0.69, "HISS": -0.47, "HSE06, relaxed": -0.21}, "stable_charge_at_the_conduction_edge,_before_any_hop": {"r²SCAN": "+2", "HSE06": "0", "DD-PBE0": "0", "HISS": "0", "HSE06, relaxed": "0"}, "those_methods_agree_on_it": false, "levels_with_every_charge_at_the_chosen_site_eV": {"(+2/+1)": {"r²SCAN": 0.66, "HSE06": 0.41, "DD-PBE0": -0.08, "HISS": 0.15, "HSE06, relaxed": 0.39}, "(+1/0)": {"r²SCAN": -0.36, "HSE06": -0.67, "DD-PBE0": -1.16, "HISS": -0.98, "HSE06, relaxed": -0.69}}, "correlation_energy_U_there,_the_second_electron's_level_less_the_first's_eV": {"r²SCAN": -1.02, "HSE06": -1.08, "DD-PBE0": -1.09, "HISS": -1.13, "HSE06, relaxed": -1.08}, "repeats": [{"method": "Exact exchange with RPA correlation in our DFT code, on r²SCAN's orbitals, with a screening cutoff of 200 eV and at the same k-point and structures. The program warns of so coarse a mesh, but in one InGaZnO₄ cell a 2×2×2 one moved a level and two barriers by under 0.01 eV (about 1% of a barrier). The gap and the edge are G₀W₀'s, on r²SCAN, with a 2×2×2 mesh and a screening cutoff of 100 eV, and the images' correction is r²SCAN's.", "cell's_gap_eV": 3.22, "level_(+2/0)_from_the_conduction_edge_eV": -0.49}], "notes": ["In r²SCAN, the other charge is the stable one after that hop."], "note_on_the_runs": "A run of rough relaxations has up to four, with the time of all and the steps of the longest.", "run_times": ["rough r²SCAN relaxations of a search, in our DFT code, 24 runs (155 to 156 atoms): 56 to 865 s each on 4 vCPUs (AMD EPYC, Intel Xeon).", "relaxations with a learned potential, and not DFT, 2 runs (155 atoms): 5 to 6 s each on one shared H100.", "r²SCAN relaxation and single point, in our DFT code, 4 runs (155 to 156 atoms): 139 to 318 s each on 8 vCPUs (AMD EPYC, Intel Xeon).", "single points in HSE06, DD-PBE0, HISS, with the search for lower states, in our DFT code, 4 runs (155 to 156 atoms): 38 to 119 s each on one H100.", "HSE06 relaxation and single point, in our DFT code, 4 runs (155 to 156 atoms): 21 to 56 s each on one H100.", "the molecule O₂ in each method, in our DFT code (2 atoms): 43 s on one H200.", "r²SCAN force constants by finite differences, in our DFT code (156 atoms): 220 s on 8 vCPUs (Intel Xeon).", "single point with r²SCAN, then GW, in our DFT code (156 atoms): 38 s on one H100.", "single point with r²SCAN, then the RPA, in our DFT code, 2 runs (155 atoms): 78 to 84 s each on one H100.", "single points in r²SCAN, HSE06, DD-PBE0, HISS, with the search for lower states, in our DFT code (156 atoms): 112 s on one H100.", "single points in HSE06, with the search for lower states, in our DFT code (156 atoms): 38 s on one H100."]}